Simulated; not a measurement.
{"step": "AlF* + H* → Al* + HF*", "face": "Pt(111)", "about": "Part of a network of reactions for the thermal atomic layer deposition of Pt on itself. The slab was cut from the crystal at rev-vdW-DF2's lattice (a = 3.954 Å), and is 6.8 Å thick, with its lowest 50% of atoms held. In rev-vdW-DF2's tests of this slab with Cl, CO and an adatom, a finer k-mesh than the energies' moved an energy of adsorption by up to 0.02 eV (1.5%), a wider cell (where the site was the same) by 0.03 eV (1.7%), and more held layers by 0.04 eV (2.7%), where the percentages are of those energies' mean size.", "method": "Plane-wave PAW DFT in our DFT code. rev-vdW-DF2 made the structures and vibrations, from starts that learned potentials proposed, and r²SCAN+rVV10, optB88-vdW and RPBE are single points on those structures. optB88-vdW is close kin to rev-vdW-DF2, so their agreement shows little, and RPBE has no dispersion, so it binds large fragments too weakly. A star marks what is adsorbed. Each fragment is alone in its cell on a clean face, where a film that grows is crowded and rough. Energies are electronic, with no zero-point energy unless they say so. The slab is Pt76, with its lowest 38 atoms held, in a cell of 1.29 nm² by 22.5 Å, with a dipole correction. Its k-mesh is 2×2 shifted for structures and 3×3 shifted for energies, which are extrapolated from a Gaussian smearing of 0.2 eV. Each energy had a search for lower electronic states. rev-vdW-DF2's also tested for a magnet, and the other methods have spin only where it found one. Wavenumbers are with the slab held still, so by the reduced mass the stretch of a bond to one of its atoms is too low, by up to about half where that atom is much the lighter. Reactants and products are each at their lowest found, and apart, from runs that aren't among those timed here. Atoms count as bonded within 1.22 times the sum of their covalent radii plus 0.1 Å, and hollows of different stacking aren't told apart.", "search": "The learned potential PET-MAD began 18 scans and 40 guesses with the bonds half made, and refined the lowest, which it also tried at 24 other places. Another learned potential climbed from 32 copies of the lowest tops. DFT tried 3 of the lowest paths, and a lower one may exist. Moves between sites and conformers are taken to be faster than the step. One calculator jumped between all these structures, which is the likely cause of any warning on its trajectory's energy.", "known_errors": ["Against 15 barriers of small molecules on Ru, Rh, Ir and NiAl, derived from measurements (three are those of functionals that match molecular beams, one of them RPBE), the mean absolute error was 0.41 eV (46% of the mean size) in rev-vdW-DF2, 0.50 (55%) in r²SCAN+rVV10, 0.35 (39%) in optB88-vdW and 0.16 (18%) in RPBE. On average rev-vdW-DF2 put the 7 from the gas 0.56 eV (77%) too low, the 5 splittings on the surface 0.29 eV (31%) too low and the 3 recombinations 0.28 eV (22%) too high. In rev-vdW-DF2, 29 differences between them of over 0.2 eV (0.87 on average) were 58% off, and 86% had the right sign. So rev-vdW-DF2 missed our pass mark (0.2 eV and 25%, with differences under 50% off and 85% right in sign). RPBE met it. Trends between faces are barely tested. No measured case had a halogen, a precursor or a large ligand, or was on Mo or a silicide.", "In all 26 whole reactions that were checked against tabulated enthalpies (of metal halides, carbonyls and RuO₄), all four methods put the way from the gaseous precursor to the film too far uphill, by a mean 1.6 to 1.9 eV a molecule (47% to 57% of the mean size). Their spread doesn't show this error, and how it's shared among the steps is unknown.", "A random 162 steps were searched again on PET-MAD alone, about three times as hard and from another seed. In rev-vdW-DF2 its top was over 0.1 eV lower (about 14% of a typical barrier) in 24, and that much higher in 11. Only 10 of the lower ones were converged saddles that lead to the products, and those were at most 0.5 eV lower.", "As a test of the program alone, VASP made r²SCAN+rVV10 single points on the same structures for 1099 steps of smaller fragments without spin. Its barriers differed from our DFT code's by a mean 0.004 eV (0.6% of their mean size), and by at most 0.03."], "outcome": "On the lowest proposed path DFT found no saddle, and its products relaxed straight back to the reactants. The path may rise further, so the barrier is a lower bound for it. The top is no stationary point: DFT relaxed it with its reacting coordinates held where PET-MAD's path was highest, and with springs on any other bond within the adsorbate that was about to part.", "top_above_the_reactants_eV": {"rev-vdW-DF2": 2.23, "r²SCAN+rVV10": 2.51, "optB88-vdW": 2.22, "RPBE": 2.2, "range": "0.31 eV, 14% of their mean size (0.29 eV without RPBE)"}, "reaction_energy_eV": {"rev-vdW-DF2": 2.33, "r²SCAN+rVV10": 2.6, "optB88-vdW": 2.33, "RPBE": 2.28, "range": "0.32 eV, 13% of their mean size (0.27 eV without RPBE)", "signs": "agree"}, "rates": {"about": "By transition-state theory, at kT/h over the highest in free energy of the top and the two sides, with no tunnelling, diffusion or count of equivalent paths. Where two fragments meet, a constant is per site, and is to be multiplied by both coverages. The adsorbate's atoms vibrate harmonically on a rigid slab, with imaginary modes and those under 50 cm⁻¹ raised to that, which understates the entropy of what is loosely bound.", "°C": [200, 300, 400], "forward": {"rev-vdW-DF2_zero_point_change_to_the_top_eV": 0.05, "rev-vdW-DF2_prefactor_over_the_top_at_300_°C_per_s": "2.1e+14", "log10_rate_constant_per_s": {"rev-vdW-DF2": [-10.6, -6.0, -2.7], "r²SCAN+rVV10": [-13.5, -8.3, -4.8], "optB88-vdW": [-10.6, -6.0, -2.7], "RPBE": [-10.1, -5.5, -2.4], "range": [3.4, 2.8, 2.4], "range_without_RPBE": [2.9, 2.3, 2.1]}}, "backward": {"rev-vdW-DF2_zero_point_change_to_the_top_eV": 0.0, "rev-vdW-DF2_prefactor_over_the_top_at_300_°C_per_s": "2.5e+12", "log10_rate_constant_per_s": {"rev-vdW-DF2": [13.0, 13.1, 13.1], "r²SCAN+rVV10": [13.0, 13.1, 13.1], "optB88-vdW": [13.0, 13.1, 13.1], "RPBE": [13.0, 13.1, 13.1], "range": [0.0, 0.0, 0.0], "range_without_RPBE": [0.0, 0.0, 0.0]}}}, "in_rev-vdW-DF2": {"apart": {"AlF*": "Al to 3 Pt", "H*": "H to 3 Pt", "Al*": "Al to 3 Pt", "HF*": "no bond to the slab"}, "along_the_path": {"before": {"eV_against_the_top_on_the_structures_mesh": -2.17, "parting_Al1–F2_Å": 1.65, "forming_F2–H3_Å": 3.91, "bonded": "Al to 3 Pt; H to 1 Pt"}, "top": {"eV_against_the_top_on_the_structures_mesh": 0.0, "parting_Al1–F2_Å": 3.65, "forming_F2–H3_Å": 0.94, "bonded": "Al to 3 Pt"}}, "at_the_top": {"bonds_to_the_slab_Å": {"Al1–Pt(s)": [2.41, 2.42, 2.44]}, "own_bonds_Å": {"F2–H3": 0.94}, "bader_charge_e": 1.41, "bader_charges_e": {"Al1": 1.48, "F2": -0.73, "H3": 0.66}, "work_function_eV": {"clean": 5.95, "with_it": 5.83}, "d_band_centre_of_the_bonded_atoms_when_clean_eV": -2.18, "largest_move_of_a_slab_atom_Å": 0.12, "wavenumbers_cm-1": "144i 27i 27 93 155 185 202 304 3637", "structure_Å": "Al1 0.00 0.00 1.78; F2 -0.27 -3.39 3.12; H3 -0.21 -3.78 2.26; Pt(s) -1.69 -0.14 0.06; Pt(s) 1.02 -1.32 0.04; Pt(s) 0.67 1.61 0.07"}}, "notes": ["In rev-vdW-DF2, r²SCAN+rVV10, optB88-vdW, RPBE the top lies below the reactants or the products, so the barrier is only the rise to the higher of those."], "run_times": ["a search for a fragment's poses with the learned potential PET-MAD (78 atoms): 125 s on 16 vCPUs (AMD EPYC).", "a search for a step's saddles with the learned potential PET-MAD (79 atoms): 2,129 s on 16 vCPUs (Intel Xeon).", "rev-vdW-DF2 search for a saddle and its ends in our DFT code, with the learned potential PET-MAD choosing the steps (79 atoms): 2,213 s on 16 vCPUs (AMD EPYC).", "rev-vdW-DF2 relaxation of a slab in our DFT code (76 atoms): 85 s on 16 vCPUs (Intel Xeon).", "rev-vdW-DF2 single point on a slab in our DFT code, with a search for lower electronic states, 3 runs (76 to 79 atoms): 46 to 807 s each on 16 vCPUs (AMD EPYC, Intel Xeon).", "r²SCAN+rVV10 single point on a slab in our DFT code, with a search for lower electronic states, 2 runs (76 to 79 atoms): 208 to 429 s each on 16 vCPUs (AMD EPYC, Intel Xeon).", "optB88-vdW single point on a slab in our DFT code, with a search for lower electronic states, 2 runs (76 to 79 atoms): 71 to 89 s each on 16 vCPUs (AMD EPYC).", "RPBE single point on a slab in our DFT code, with a search for lower electronic states, 2 runs (76 to 79 atoms): 46 to 78 s each on 16 vCPUs (AMD EPYC).", "searches for saddles and their ends with a learned potential, and not DFT (79 atoms): 25 s on one shared H100.", "rev-vdW-DF2 force constants of an adsorbate by finite differences in our DFT code (79 atoms): 474 s on 16 vCPUs (AMD EPYC)."]}